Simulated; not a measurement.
{"formula": "GeHTe", "space_group": "P-1", "property": "orbital make-up of the electronic states", "method": {"name": "r²SCAN+rVV10, with Löwdin's projections of the states", "program": "our DFT code", "known_error": "In our tests on 61 crystals, our DFT code and VASP agreed within 0.05 eV on a centre and 1 point on a share nine times in ten, but another choice of orbitals often changes a share by 10 to 60% of itself, and typically moves a centre by 0.1 eV, or by 0.3 for an early metal's d and 0.7 for a metal's p."}, "notes": ["Our DFT code projects the states on free atoms' orbitals, made orthogonal by Löwdin's method, and our own script averages over energy, so counts and shares are approximate.", "A shell's centre is the mean energy of the middle 80% of its filled states, over all its element's atoms, and its marks are the means around their 10% and 90% points. Its count includes its share of the bonds, so a formally empty shell has one too.", "Energies are from the valence-band top, and states are counted down to −12 eV, or −17 for Ge 4s, Ge 4p, Te 5s and Te 5p. A shell may have gaps between its marks, so its centre is a mean and needn't be a level. Weight in a distant band can pull a mark far out, and the centre too.", "The shares of the highest filled and the lowest empty state are means over any states that are degenerate with them. Those within 0.3 eV can differ, since a flatter band nearby can outweigh that state.", "The rest of the states lies in shells that aren't named, such as most elements' outer s, or in no orbital, as between the atoms.", "These states are calculated without spin–orbit coupling, which would split Te 5p."], "caution": "The crystal's structure or ground state is in some doubt; see the notes after the results.", "structure": {"cell": {"a": 4.006, "b": 4.597, "c": 7.936, "alpha": 90.95, "beta": 75.88, "gamma": 89.91}, "sites": [["Ge", "2i", 0.2175, 0.3166, 0.0661], ["H", "2i", 0.0338, 0.4371, 0.5204], ["Te", "2i", 0.3615, -0.0082, 0.7687]], "relaxed_in": "r²SCAN+rVV10", "starting_structure": "a calculated one from the Alexandria database"}, "values": {"filled_shells": {"Ge 4s": {"electrons_per_atom": 1.7, "centre_eV": -7.84, "lower_mark_eV": -12.1, "upper_mark_eV": -1.8}, "Ge 4p": {"electrons_per_atom": 2.3, "centre_eV": null, "lower_mark_eV": null, "upper_mark_eV": -1.4}, "H 1s": {"electrons_per_atom": 1.0, "centre_eV": -6.53, "lower_mark_eV": -6.9, "upper_mark_eV": -5.9}, "Te 5s": {"electrons_per_atom": 1.8, "centre_eV": -11.13, "lower_mark_eV": -12.9, "upper_mark_eV": -6.5}, "Te 5p": {"electrons_per_atom": 4.1, "centre_eV": -2.68, "lower_mark_eV": -6.3, "upper_mark_eV": -1.0}}, "shares_within_0.3_eV_of_the_valence_band_top_percent": {"Te 5p": 59, "Ge 4s": 20, "Ge 4p": 18, "Te 5s": 1, "the rest": 2}, "shares_within_0.3_eV_of_the_conduction_band_bottom_percent": {"Ge 4p": 57, "Ge 4s": 18, "Te 5p": 17, "Te 5s": 4, "the rest": 4}, "shares_of_the_highest_filled_state_percent": {"Te 5p": 60, "Ge 4s": 21, "Ge 4p": 17, "the rest": 2}, "shares_of_the_lowest_empty_state_percent": {"Ge 4p": 62, "Ge 4s": 19, "Te 5p": 10, "Te 5s": 4, "the rest": 5}}, "ground_state": {"method": "r²SCAN+rVV10", "program": "our DFT code", "energy_above_hull_meV_per_atom": 63, "magnetic_order": "none"}, "notes_on_the_results": {"notes": ["Part of Ge 4p lies far down, among the s bands, which pull its lower mark down to −10.9 eV, and can pull its centre too, which comes out at −4.05 eV, so neither is given as a value.", "The remaining notes are on the crystal's structure and ground state.", "In r²SCAN+rVV10, a gap as narrow as this crystal's is often half the real one, or less."]}, "run_times": {"this_property": ["Our DFT code, r²SCAN+rVV10 single point with density of states (6 atoms, 224 k-points, 1,344-point k-mesh for the density of states): 22 s on 16 vCPUs (Intel Xeon)."]}}